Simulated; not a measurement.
{"formula": "SrMg2MnSe4", "space_group": "Cmcm", "property": "phonon spectrum", "method": {"name": "harmonic phonons by finite displacements in r²SCAN", "program": "Our DFT code for the forces and phonopy 4.13 for the interpolation, with our own scripts for the force constants and sums", "known_error": "In our tests of r²SCAN, 11 of 136 crystals with a measured structure had an imaginary mode, and in 7 crystals whose lowest mode was at 20i to 73i cm⁻¹, VASP's lay within 9 cm⁻¹ of it."}, "notes": ["The force constants are from frozen waves at 8 distinct wavevectors, on a superlattice that is at least 8 Å across.", "Its magnetic state has less symmetry than its space group, as has any distortion that comes with it, which can split modes, and where it makes two kinds of one named point, the softer is listed.", "The LO–TO splitting is from Born charges and ε∞ found by perturbation theory in our DFT code with PBEsol+U, on the crystal as relaxed in PBEsol+U, with a U of 3.9 eV on Mn, so the longitudinal modes and the highest frequency are less sure than the rest.", "The optical frequencies at Γ are without the shift of the longitudinal modes.", "The zone's boundary is listed only where a wave doubles the cell.", "The dispersion's lines are in the reciprocal axes of the conventional cell, and run from Γ up to the wave that doubles the primitive cell. A point with * is interpolated, which is least sure for the lowest branches, and can make a real mode imaginary. At ζ = 0 the longitudinal modes have their shift for that direction. On a superlattice under 10 Å across, a low mode with * can be off by half or more, as one was in our test of HfVGe. The moments make some equivalent directions unlike. Each line is only one of those, and its indices don't say which.", "A negative frequency is an imaginary one.", "Wavevectors q are in the reciprocal axes of the conventional cell. After ≡ comes the shortest equivalent one.", "The remaining notes are on the crystal's structure and ground state.", "r²SCAN can choose the wrong magnetic order, or give one to a crystal that really has none."], "caution": "Some of these results are doubtful; see the notes after them.", "structure": {"cell": {"a": 4.023, "b": 13.53, "c": 13.909}, "sites": [["Sr", "4c", 0, 0.1265, 0.25], ["Mg", "8f", 0, 0.3747, 0.0497], ["Mn", "4c", 0, 0.8504, 0.25], ["Se", "4a", 0, 0, 0], ["Se", "4c", 0, 0.4543, 0.25], ["Se", "8f", 0, 0.2621, 0.611]], "relaxed_in": "r²SCAN", "starting_structure": "a calculated one from the Alexandria database"}, "values": {"has_imaginary_modes": true, "most_imaginary_frequency_cm-1": -45, "most_imaginary_at": "Γ", "highest_frequency_cm-1": 291, "optical_frequencies_at_gamma_cm-1": [-45, 33, 50, 52, 56, 58, 61, 72, 74, 80, 89, 90, 90, 93, 99, 99, 99, 125, 126, 126, 126, 128, 132, 135, 143, 156, 157, 167, 167, 167, 168, 170, 172, 186, 196, 196, 231, 241, 245, 248, 255, 256, 261, 275, 276], "highest_longitudinal_frequency_at_gamma_cm-1": 290, "frequencies_at_zone_boundary_cm-1": {"q = (1, 0, 0) ≡ (0, 1, 0)": [-40, 5, 43, 49, 54, 57, 63, 67, 71, 72, 72, 73, 77, 78, 79, 87, 88, 93, 96, 102, 106, 117, 117, 122, 123, 138, 141, 143, 150, 156, 157, 163, 170, 170, 176, 183, 198, 205, 218, 219, 237, 256, 256, 256, 262, 274, 279, 291], "q = (1/2, 1/2, 0)": [-21, 47, 47, 51, 63, 66, 75, 76, 79, 80, 86, 91, 96, 97, 105, 106, 109, 114, 117, 121, 123, 125, 129, 131, 135, 139, 144, 149, 154, 160, 161, 163, 165, 182, 182, 182, 192, 197, 213, 219, 221, 234, 245, 247, 253, 261, 262, 270], "q = (0, 0, 1/2)": [-15, -15, 30, 30, 37, 37, 50, 50, 74, 74, 80, 80, 81, 81, 85, 85, 93, 93, 99, 99, 123, 123, 126, 126, 134, 134, 141, 141, 157, 157, 167, 167, 170, 170, 172, 172, 191, 191, 230, 230, 247, 247, 255, 255, 266, 266, 276, 276], "q = (1, 0, 1/2) ≡ (0, 1, 1/2)": [-9, -9, 48, 48, 58, 58, 63, 63, 65, 65, 71, 71, 79, 79, 86, 86, 89, 89, 95, 95, 113, 113, 122, 122, 125, 125, 140, 140, 156, 156, 156, 156, 170, 170, 184, 184, 200, 200, 219, 219, 249, 249, 256, 256, 267, 267, 282, 282], "q = (1/2, 1/2, 1/2)": [20, 20, 61, 61, 63, 63, 71, 71, 78, 78, 92, 92, 96, 96, 104, 104, 113, 113, 117, 117, 123, 123, 130, 130, 137, 137, 147, 147, 154, 154, 161, 161, 177, 177, 183, 183, 195, 195, 214, 214, 230, 230, 247, 247, 254, 254, 267, 267]}, "dispersion_cm-1": {"(ζ, 0, 0)": {"ζ = 0": [-45, 0, 0, 0, 33, 50, 52, 56, 58, 61, 72, 76, 80, 89, 90, 90, 93, 99, 99, 99, 125, 126, 126, 128, 128, 132, 135, 143, 156, 157, 167, 167, 167, 170, 172, 186, 196, 196, 227, 231, 241, 245, 248, 255, 261, 275, 276, 281], "ζ = 1/2*": [-21, 45, 47, 54, 59, 71, 73, 77, 79, 82, 86, 88, 93, 98, 104, 107, 112, 116, 117, 118, 122, 124, 129, 133, 134, 136, 145, 150, 155, 156, 157, 165, 167, 176, 184, 185, 194, 199, 214, 220, 221, 234, 244, 249, 252, 261, 263, 267], "ζ = 1": [-40, 5, 43, 49, 54, 57, 63, 67, 71, 72, 72, 73, 77, 78, 79, 87, 88, 93, 96, 102, 106, 117, 117, 122, 123, 138, 141, 143, 150, 156, 157, 163, 170, 170, 176, 183, 198, 205, 218, 219, 237, 256, 256, 256, 262, 274, 279, 291]}, "(0, ζ, 0)": {"ζ = 0": [-45, 0, 0, 0, 33, 50, 52, 58, 58, 61, 72, 74, 80, 89, 89, 90, 93, 99, 99, 100, 125, 125, 126, 127, 128, 132, 135, 154, 156, 157, 167, 167, 168, 170, 172, 179, 196, 196, 206, 241, 245, 248, 255, 255, 256, 261, 276, 290], "ζ = 1/2*": [-40, -9, 32, 43, 44, 54, 56, 56, 63, 67, 71, 71, 77, 84, 86, 89, 91, 93, 95, 99, 114, 121, 123, 125, 132, 135, 143, 145, 156, 156, 156, 164, 169, 169, 178, 180, 196, 200, 213, 227, 241, 256, 256, 256, 261, 263, 279, 289], "ζ = 1": [-40, 5, 43, 49, 54, 57, 63, 67, 71, 72, 72, 73, 77, 78, 79, 87, 88, 93, 96, 102, 106, 117, 117, 122, 123, 138, 141, 143, 150, 156, 157, 163, 170, 170, 176, 183, 198, 205, 218, 219, 237, 256, 256, 256, 262, 274, 279, 291]}, "(0, 0, ζ)": {"ζ = 0": [-31, 0, 0, 0, 50, 52, 56, 58, 59, 61, 72, 74, 80, 89, 90, 90, 93, 99, 99, 101, 125, 126, 126, 128, 132, 135, 135, 143, 156, 157, 167, 167, 167, 168, 172, 173, 186, 196, 227, 231, 245, 248, 255, 255, 261, 267, 275, 276], "ζ = 1/4*": [-26, -5, 15, 23, 44, 46, 48, 56, 67, 68, 74, 78, 80, 85, 89, 92, 93, 94, 99, 100, 123, 125, 126, 126, 134, 134, 139, 143, 156, 157, 167, 167, 168, 169, 171, 173, 187, 195, 228, 231, 245, 248, 255, 255, 262, 268, 275, 276], "ζ = 1/2": [-15, -15, 30, 30, 37, 37, 50, 50, 74, 74, 80, 80, 81, 81, 85, 85, 93, 93, 99, 99, 123, 123, 126, 126, 134, 134, 141, 141, 157, 157, 167, 167, 170, 170, 172, 172, 191, 191, 230, 230, 247, 247, 255, 255, 266, 266, 276, 276]}}, "density_of_states": {"bin_width_cm-1": 20, "percent_of_modes": [1, 2, 7, 10, 12, 10, 13, 8, 7, 7, 5, 4, 7, 6, 0], "percent_imaginary": 1.9}, "mean_frequency_cm-1": null, "zero_point_energy_meV_per_atom": null, "vibrational_entropy_J_per_K_mol_atoms": null, "isochoric_heat_capacity_J_per_K_mol_atoms": null}, "ground_state": {"method": "r²SCAN", "program": "our DFT code", "energy_above_hull_meV_per_atom": 92, "magnetic_order": "antiferromagnetic"}, "notes_on_the_results": {"notes": ["There are imaginary modes at 6 of the 8 wavevectors that were calculated. The lowest calculated mode is 45i cm⁻¹ at Γ. It has 71% of its kinetic energy on Se and 27% on Sr. Se moves furthest. So the crystal would distort at 0 K, unless zero-point motion prevents it. Heat can make such a structure stable, which harmonic phonons can't show.", "The sums over the modes don't count as values, since they need every mode to be real. With every imaginary mode, which is 1.9% of all, taken as a real one of the same size, the sums over the zone give a mean frequency of 141 cm⁻¹, a zero-point energy of 26.2 meV per atom, and at 298 K an entropy of 39.0 and a heat capacity of 23.8 J/(K·mol of atoms).", "The forces are those of its calculated antiferromagnetic order at 0 K.", "The remaining notes are on the crystal's structure and ground state.", "Without a U, the gap in r²SCAN of a compound with moments on an open d shell can be several times too narrow."]}, "run_times": {"this_property": ["Our DFT code, r²SCAN single point, 124 runs (spin-polarised): from 29 s (32 atoms, 40 k-points) to 3.6 min (64 atoms, 20 k-points) on 16 vCPUs, summing to 3.8 h.", "Our DFT code, PBEsol+U single point (32 atoms, 12 k-points, spin-polarised): 14 s on 4 vCPUs (AMD EPYC).", "Our DFT code, PBEsol+U single point (32 atoms, 48 k-points, spin-polarised): 27 s on 16 vCPUs (Intel Xeon).", "Our DFT code, PBEsol+U relaxation (32 atoms, 12 k-points, spin-polarised, 6 steps): 30 s on 16 vCPUs (Intel Xeon).", "Our DFT code, PBEsol+U single point with band energies, 2 runs (32 atoms, 48 k-points, spin-polarised): 46 s (bands at 7 k-points) and 3.2 min (bands at 80 k-points) on 16 vCPUs (Intel Xeon).", "Our DFT code, PBEsol+U DFPT permittivity and Born charges with their ground state (32 atoms, 24 k-points, further k-points of its own for the field's response, spin-polarised): 12 min on 16 vCPUs (Intel Xeon).", "phonopy, phonon spectrum and thermal properties from given force constants (16 atoms): 3 s on 4 vCPUs (AMD EPYC).", "phonopy, phonon density of states from given force constants (16 atoms): 2 s on 4 vCPUs (AMD EPYC).", "phonopy, phonon dispersion from given force constants (16 atoms): 1 s on 4 vCPUs (AMD EPYC).", "Together these used 65 vCPU-hours."]}}